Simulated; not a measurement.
{"formula": "Pd6PtAu5", "space_group": "Cmmm", "property": "relaxed structure and formation energy", "method": {"name": "r²SCAN", "program": "our DFT code", "known_error": "On alloys and other crystals with few anions or none in our tests, it missed measured formation enthalpies by 0.05 eV per atom and volumes by 1.5% on average. Its competing phases and elements may have used any of our builds. Put on one zero, their energies agreed within 0.13 meV per atom in nine of ten, but about one magnetic run in fifty ended in another state."}, "notes": ["A learned potential took the relaxation's first steps, and DFT finished it. No distortion of lower symmetry was looked for, except any that an order of spins or orbitals brings, so the crystal may be unstable against one.", "The values with spin–orbit coupling rest on a further run, with no atom moved. All the others leave it out. In our tests on six compounds, our DFT code and VASP differed by 0.01 eV per atom on average in the coupling's effect on the formation energy.", "The hull is built from a list of measured and predicted phases of these elements, in the same method. Most of those were relaxed by a learned potential and then loosely by DFT, which in a few left the potential's cell as it was.", "In our tests the cohesive energies of 22 transition metals missed by 0.4 eV per atom on average, and a compound carries its elements' errors in proportion.", "The states at the Fermi level are averaged over about 0.1 eV.", "A label such as Pd1 counts that element's sites, in the structure's order.", "The formation energy is relative to fcc Pd (ferromagnetic in r²SCAN, unlike the real metal; the moments lower that metal by about 10 meV per Pd atom), fcc Pt and fcc Au.", "Our list of phases has no other structure of this formula, so none was compared."], "structure": {"cell": {"a": 3.992, "b": 12.062, "c": 7.963}, "sites": [["Pd", "4k", 0, 0, 0.245], ["Pd", "8n", 0, 0.3343, 0.2486], ["Pt", "2b", 0.5, 0, 0], ["Au", "2c", 0.5, 0, 0.5], ["Au", "4i", 0, 0.1659, 0], ["Au", "4j", 0, 0.1666, 0.5]], "relaxed_in": "r²SCAN", "before_relaxation": {"source": "a calculated one from the Alexandria database", "space_group": "Cmmm", "cell": {"a": 4.068, "b": 12.126, "c": 8.003}, "sites": [["Pd", "4k", 0, 0, 0.2453], ["Pd", "8n", 0, 0.3346, 0.2481], ["Pt", "2b", 0.5, 0, 0], ["Au", "2c", 0.5, 0, 0.5], ["Au", "4i", 0, 0.1659, 0], ["Au", "4j", 0, 0.1667, 0.5]]}}, "values": {"formation_energy_eV_per_atom": -0.069, "energy_above_hull_meV_per_atom": 30, "cohesive_energy_eV_per_atom": 4.02, "band_gap_eV": 0.0, "states_at_fermi_level_per_eV_per_atom": 0.84, "unenhanced_sommerfeld_coefficient_mJ_per_K2_per_mol_of_atoms": 1.99, "density_g_per_cm3": 15.75, "volume_Å3_per_atom": 15.98, "magnetic_order": "none", "formation_energy_with_spin_orbit_eV_per_atom": -0.081, "band_gap_with_spin_orbit_eV": 0.0, "states_at_fermi_level_with_spin_orbit_per_eV_per_atom": 0.87, "dimensions_of_bonding": 3, "is_polar": false, "nearest_neighbours_Å": {"Pd–Pt": 2.79, "Pd–Au": 2.8}, "neighbours": {"Pd1": "2 Pt at 2.79 Å, 6 Au (2 at 2.80, 2 at 2.85 and 2 at 2.86 Å) and 4 Pd at 2.82 Å [cuboctahedron]", "Pd2": "7 Au at 2.81 to 2.85 Å, 1 Pt at 2.81 Å and 4 Pd (2 at 2.82 and 2 at 2.85 Å) [cuboctahedron]", "Pt": "8 Pd (4 at 2.79 and 4 at 2.81 Å) and 4 Au at 2.83 Å [cuboctahedron]", "Au1": "8 Pd (4 at 2.83 and 4 at 2.85 Å) and 4 Au at 2.83 Å [cuboctahedron]", "Au2": "8 Pd (2 at 2.80, 4 at 2.81 and 2 at 2.84 Å), 2 Pt at 2.83 Å and 2 Au at 2.85 Å [cuboctahedron]", "Au3": "8 Pd (4 at 2.83, 2 at 2.85 and 2 at 2.86 Å) and 4 Au at 2.83 Å [cuboctahedron]"}, "shortest_distances_of_other_pairs_Å": {"Pt–Pt": 3.99}, "lowest_mixture_of_other_formulas": [{"formula": "PdAu", "space_group": "I4_1/amd", "share_of_atoms": 0.833, "formation_energy_eV_per_atom": -0.111, "structure_is_from": "our own calculations"}, {"formula": "PdPt", "space_group": "R-3m", "share_of_atoms": 0.167, "formation_energy_eV_per_atom": -0.04, "structure_is_from": "the Materials Project"}], "energy_above_that_mixture_meV_per_atom": 30}, "notes_on_the_results": {"notes": ["The relaxed crystal is itself among the listed phases, one from Alexandria.", "No lower state came from starting with parallel or opposed spins."]}, "run_times": {"relaxation_and_ground_state": ["The learned potential PET-MAD, first guess at the structure, which DFT may not use (12 atoms): 10 s on 4 vCPUs (Intel Xeon).", "Our DFT code, r²SCAN single point, 9 runs (12 atoms): from 19 s to 54 s (both of those: 162 k-points, spin-polarised, light settings) on 4 vCPUs (Intel Xeon), summing to 4.5 min.", "Our DFT code, r²SCAN single point, 8 runs: from 13 s (24 atoms, 81 k-points, spin-polarised, light settings) to 80 s (24 atoms, 96 k-points, spin-polarised, light settings) on 16 vCPUs, summing to 4.1 min.", "Our DFT code, r²SCAN relaxation, 2 runs (12 atoms): 16 s (216 k-points, 7 steps) and 29 s (480 k-points, 6 steps) on 16 vCPUs (Intel Xeon).", "Our DFT code, r²SCAN single point with band energies (12 atoms, 240 k-points, bands at 217 k-points): 19 s on 16 vCPUs (Intel Xeon).", "Our DFT code, r²SCAN single point with density of states (12 atoms, 96 k-points, 768-point k-mesh for the density of states): 18 s on 16 vCPUs (Intel Xeon).", "Our DFT code, r²SCAN+SOC single point with density of states (12 atoms, 96 k-points, 768-point k-mesh for the density of states): 32 s on 16 vCPUs (AMD EPYC).", "Together these used 1.9 vCPU-hours."]}}